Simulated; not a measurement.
{"series": "XPS lines: the dangling bond left at site 111 in a stack of SiO₂ on Si(001) (model 3), and in stacks of the same bonding, by the channel's share of Ge", "what_changes": "the channel's share of Ge. The atom with the hole differs too, as each member says", "about": "These values are gathered from the members' own records, and the series may have further members that aren't given here. A pair of members is compared in the methods that have both. The methods disagree on it if two put it in opposite orders, each by more than any stated margin, and it's otherwise too close to tell if one is within that margin. Signs are counted likewise. A percentage is null where the mean size is within the margin. Agreement between methods doesn't show that they're right.", "quantities": [{"quantity": "the change that the defect makes in an atom's O 1s binding energy, in eV, with the defect in charge 0", "methods_and_checks": [{"for": ["0%: a dangling bond on Si, backed by two Si and one O (built at H111), 0.8 Å into the Si from interface 2: O154, 1.6 Å from the defect's centre, with bonds to two Si"], "about": "XPS binding energies by ΔSCF in VASP 6.6.1, with plane waves to 420 eV and PAW potentials, in the screened hybrid HSE06, the meta-GGA r²SCAN and the GGA PBEsol, each self-consistent. A binding energy is the total energy with one core electron taken from one atom, less the ground state's, with the atoms held. The valence electrons relax about the hole. The hole is spherical and has no spin, and the other core electrons are frozen, so there are no multiplets, spin–orbit splittings, satellites or widths. The structures were relaxed beforehand in our DFT code's HSE06. The runs have the one k-point (¼, ¼, ¼). The electron leaves the cell, and the hole's periodic images are removed by this study's own solution of Komsa and Pasquarello's model, with the layers' calculated optical permittivities. That leaves a lone hole at its nearest interface, with the thick layer on each side going on for ever, and with any layer of under 8.5 Å between them as it is. No layer has free carriers. The defect has the lowest form that a search found near its site, from starts that were built by rule or proposed by learned potentials. It's named as it was built, and its bonds show what it became. Only a few of the added and near atoms have a hole. Most near ones were picked for a bond to an added atom or for the largest change of their potential in our DFT code, so they aren't typical. Each charge has the spin that a search for lower electronic states found in our DFT code, and keeps it with the hole. Of the charges that stayed at the defect, those given are up to three that HSE06 has lowest as the Fermi level crosses the gap of Si, with the one at its top, and the neutral one of a bare O vacancy. None under −4 was tried, and those over +4 only for some impurities and added protons. The defect's own images are removed by that model too, with static permittivities, and its cell is lined up with the clean stack at the far atoms. Each binding energy is calculated as a difference from the same line in a gas, and put on an absolute scale by the measured O 1s at 539.9 eV in H₂O (as given in Huang, J. Chem. Theory Comput., 20, 7990, 2024). A shift uses no measured value. The valence edge of Si is its bulk's, at the layer's middle in the clean stack, in each functional's own bands, and a crystal's includes spin–orbit coupling. Its distance from this cell's last filled level is our DFT code's, with r²SCAN's for PBEsol. A measurement from the Fermi level is higher by that level's height over the edge. Against measurements, this study's HSE06 values (r²SCAN's at metals) were off on average by 0.32 eV (28.4%) in 55 shifts of atoms at interfaces or defects (with the right sign in 50 of the 51 of 0.3 eV or more), 0.33 eV (12.1%) in 16 shifts between layers (with the right sign in 16 of the 16 of 0.3 eV or more) and 0.42 eV (42% of a typical shift of 1 eV) in 38 lines counted from another element's or from a metal's Fermi level. Our marks are 25% with nine right signs in ten for each of the first two groups, and 0.5 eV for the third. By those, the first misses. Without GeO₂'s values, whose miss led us to change Ge's PAW file, the first group was 0.29 eV (26.6%) off, and the first misses. 49 more measured values have no calculated one. A measured peak's assignment to a bonding is itself often inferred, and some were measured on another shell, as Ga's and Ge's 3d. Of the shifts in the first two groups, O's 12 were 0.50 eV (32.1%) off. As a test of the frozen core, HSE06's shifts between gas molecules were set against all-electron ΔSCF in PySCF: O 1s was, on average over 15 shifts, 0.02 eV (1%) off. Each value is one atom's, in one small model, and atoms of one bonding differ by a few tenths of an eV in a glass. The core is frozen but for the hole."}, {"for": ["25%: a dangling bond on Si, backed by two Si and one O (built at H111), 0.8 Å into the Si₀.₇₅Ge₀.₂₅ from interface 2: O154, 1.6 Å from the defect's centre, with bonds to two Si"], "about": "XPS binding energies by ΔSCF in VASP 6.6.1, with plane waves to 420 eV and PAW potentials, in the screened hybrid HSE06, the meta-GGA r²SCAN and the GGA PBEsol, each self-consistent. A binding energy is the total energy with one core electron taken from one atom, less the ground state's, with the atoms held. The valence electrons relax about the hole. The hole is spherical and has no spin, and the other core electrons are frozen, so there are no multiplets, spin–orbit splittings, satellites or widths. The structures were relaxed beforehand in our DFT code's HSE06. The runs have the one k-point (¼, ¼, ¼). The electron leaves the cell, and the hole's periodic images are removed by this study's own solution of Komsa and Pasquarello's model, with the layers' calculated optical permittivities. That leaves a lone hole at its nearest interface, with the thick layer on each side going on for ever, and with any layer of under 8.5 Å between them as it is. No layer has free carriers. The defect has the lowest form that a search found near its site, from starts that were built by rule or proposed by learned potentials. It's named as it was built, and its bonds show what it became. Only a few of the added and near atoms have a hole. Most near ones were picked for a bond to an added atom or for the largest change of their potential in our DFT code, so they aren't typical. Each charge has the spin that a search for lower electronic states found in our DFT code, and keeps it with the hole. Of the charges that stayed at the defect, those given are up to three that HSE06 has lowest as the Fermi level crosses the gap of Si₀.₇₅Ge₀.₂₅, with the one at its top, and the neutral one of a bare O vacancy. None under −4 was tried, and those over +4 only for some impurities and added protons. The defect's own images are removed by that model too, with static permittivities, and its cell is lined up with the clean stack at the far atoms. Each binding energy is calculated as a difference from the same line in a gas, and put on an absolute scale by the measured O 1s at 539.9 eV in H₂O (as given in Huang, J. Chem. Theory Comput., 20, 7990, 2024). A shift uses no measured value. The valence edge of Si₀.₇₅Ge₀.₂₅ is its bulk's, at the layer's middle in the clean stack, in each functional's own bands, and a crystal's includes spin–orbit coupling. Its distance from this cell's last filled level is our DFT code's, with r²SCAN's for PBEsol. A measurement from the Fermi level is higher by that level's height over the edge. Against measurements, this study's HSE06 values (r²SCAN's at metals) were off on average by 0.32 eV (28.4%) in 55 shifts of atoms at interfaces or defects (with the right sign in 50 of the 51 of 0.3 eV or more), 0.33 eV (12.1%) in 16 shifts between layers (with the right sign in 16 of the 16 of 0.3 eV or more) and 0.42 eV (42% of a typical shift of 1 eV) in 38 lines counted from another element's or from a metal's Fermi level. Our marks are 25% with nine right signs in ten for each of the first two groups, and 0.5 eV for the third. By those, the first misses. Without GeO₂'s values, whose miss led us to change Ge's PAW file, the first group was 0.29 eV (26.6%) off, and the first misses. 49 more measured values have no calculated one. A measured peak's assignment to a bonding is itself often inferred, and some were measured on another shell, as Ga's and Ge's 3d. Of the shifts in the first two groups, O's 12 were 0.50 eV (32.1%) off. As a test of the frozen core, HSE06's shifts between gas molecules were set against all-electron ΔSCF in PySCF: O 1s was, on average over 15 shifts, 0.02 eV (1%) off. Each value is one atom's, in one small model, and atoms of one bonding differ by a few tenths of an eV in a glass. The core is frozen but for the hole."}, {"for": ["50%: a dangling bond on Si, backed by one Ge, one O and one Si (built at H111), 0.7 Å into the Si₀.₅Ge₀.₅ from interface 2: O154, 1.6 Å from the defect's centre, with bonds to two Si"], "about": "XPS binding energies by ΔSCF in VASP 6.6.1, with plane waves to 420 eV and PAW potentials, in the screened hybrid HSE06, the meta-GGA r²SCAN and the GGA PBEsol, each self-consistent. A binding energy is the total energy with one core electron taken from one atom, less the ground state's, with the atoms held. The valence electrons relax about the hole. The hole is spherical and has no spin, and the other core electrons are frozen, so there are no multiplets, spin–orbit splittings, satellites or widths. The structures were relaxed beforehand in our DFT code's HSE06. The runs have the one k-point (¼, ¼, ¼). The electron leaves the cell, and the hole's periodic images are removed by this study's own solution of Komsa and Pasquarello's model, with the layers' calculated optical permittivities. That leaves a lone hole at its nearest interface, with the thick layer on each side going on for ever, and with any layer of under 8.5 Å between them as it is. No layer has free carriers. The defect has the lowest form that a search found near its site, from starts that were built by rule or proposed by learned potentials. It's named as it was built, and its bonds show what it became. Only a few of the added and near atoms have a hole. Most near ones were picked for a bond to an added atom or for the largest change of their potential in our DFT code, so they aren't typical. Each charge has the spin that a search for lower electronic states found in our DFT code, and keeps it with the hole. Of the charges that stayed at the defect, those given are up to three that HSE06 has lowest as the Fermi level crosses the gap of Si₀.₅Ge₀.₅, with the one at its top, and the neutral one of a bare O vacancy. None under −4 was tried, and those over +4 only for some impurities and added protons. The defect's own images are removed by that model too, with static permittivities, and its cell is lined up with the clean stack at the far atoms. Each binding energy is calculated as a difference from the same line in a gas, and put on an absolute scale by the measured O 1s at 539.9 eV in H₂O (as given in Huang, J. Chem. Theory Comput., 20, 7990, 2024). A shift uses no measured value. The valence edge of Si₀.₅Ge₀.₅ is its bulk's, at the layer's middle in the clean stack, in each functional's own bands, and a crystal's includes spin–orbit coupling. Its distance from this cell's last filled level is our DFT code's, with r²SCAN's for PBEsol. A measurement from the Fermi level is higher by that level's height over the edge. Against measurements, this study's HSE06 values (r²SCAN's at metals) were off on average by 0.32 eV (28.4%) in 55 shifts of atoms at interfaces or defects (with the right sign in 50 of the 51 of 0.3 eV or more), 0.33 eV (12.1%) in 16 shifts between layers (with the right sign in 16 of the 16 of 0.3 eV or more) and 0.42 eV (42% of a typical shift of 1 eV) in 38 lines counted from another element's or from a metal's Fermi level. Our marks are 25% with nine right signs in ten for each of the first two groups, and 0.5 eV for the third. By those, the first misses. Without GeO₂'s values, whose miss led us to change Ge's PAW file, the first group was 0.29 eV (26.6%) off, and the first misses. 49 more measured values have no calculated one. A measured peak's assignment to a bonding is itself often inferred, and some were measured on another shell, as Ga's and Ge's 3d. Of the shifts in the first two groups, O's 12 were 0.50 eV (32.1%) off. As a test of the frozen core, HSE06's shifts between gas molecules were set against all-electron ΔSCF in PySCF: O 1s was, on average over 15 shifts, 0.02 eV (1%) off. Each value is one atom's, in one small model, and atoms of one bonding differ by a few tenths of an eV in a glass. The core is frozen but for the hole."}], "members": [{"member": "0%: a dangling bond on Si, backed by two Si and one O (built at H111), 0.8 Å into the Si from interface 2: O154, 1.6 Å from the defect's centre, with bonds to two Si", "HSE06": -0.04, "r²SCAN": -0.03, "PBEsol": -0.03}, {"member": "25%: a dangling bond on Si, backed by two Si and one O (built at H111), 0.8 Å into the Si₀.₇₅Ge₀.₂₅ from interface 2: O154, 1.6 Å from the defect's centre, with bonds to two Si", "HSE06": -0.04, "r²SCAN": -0.03, "PBEsol": -0.03}, {"member": "50%: a dangling bond on Si, backed by one Ge, one O and one Si (built at H111), 0.7 Å into the Si₀.₅Ge₀.₅ from interface 2: O154, 1.6 Å from the defect's centre, with bonds to two Si", "HSE06": -0.05, "r²SCAN": -0.05, "PBEsol": -0.05}], "agreement": {"margin": 0.1, "all methods": {"on_each_member's_sign": {"agree": 0, "disagree": 0, "too_close_to_tell": 3}, "on_each_pair's_order": {"agree": 0, "disagree": 0, "too_close_to_tell": 3}}, "r²SCAN against HSE06": {"on_each_member's_sign": {"agree": 0, "disagree": 0, "too_close_to_tell": 3}, "on_each_pair's_order": {"agree": 0, "disagree": 0, "too_close_to_tell": 3}, "mean_difference": 0.00667, "mean_absolute_difference_as_percent_of_the_mean_size": null, "mean_absolute_difference_in_changes_between_members_as_percent_of_their_mean_size": null}, "PBEsol against HSE06": {"on_each_member's_sign": {"agree": 0, "disagree": 0, "too_close_to_tell": 3}, "on_each_pair's_order": {"agree": 0, "disagree": 0, "too_close_to_tell": 3}, "mean_difference": 0.00667, "mean_absolute_difference_as_percent_of_the_mean_size": null, "mean_absolute_difference_in_changes_between_members_as_percent_of_their_mean_size": null}}}, {"quantity": "the change that the defect makes in an atom's O 1s binding energy, in eV, with the defect in charge +1", "methods_and_checks": [{"for": ["0%: a dangling bond on Si, backed by two Si and one O (built at H111), 1.0 Å into the Si from interface 2: O154, 1.6 Å from the defect's centre, with bonds to two Si"], "about": "XPS binding energies by ΔSCF in VASP 6.6.1, with plane waves to 420 eV and PAW potentials, in the screened hybrid HSE06, the meta-GGA r²SCAN and the GGA PBEsol, each self-consistent. A binding energy is the total energy with one core electron taken from one atom, less the ground state's, with the atoms held. The valence electrons relax about the hole. The hole is spherical and has no spin, and the other core electrons are frozen, so there are no multiplets, spin–orbit splittings, satellites or widths. The structures were relaxed beforehand in our DFT code's HSE06. The runs have the one k-point (¼, ¼, ¼). The electron leaves the cell, and the hole's periodic images are removed by this study's own solution of Komsa and Pasquarello's model, with the layers' calculated optical permittivities. That leaves a lone hole at its nearest interface, with the thick layer on each side going on for ever, and with any layer of under 8.5 Å between them as it is. No layer has free carriers. The defect has the lowest form that a search found near its site, from starts that were built by rule or proposed by learned potentials. It's named as it was built, and its bonds show what it became. Only a few of the added and near atoms have a hole. Most near ones were picked for a bond to an added atom or for the largest change of their potential in our DFT code, so they aren't typical. Each charge has the spin that a search for lower electronic states found in our DFT code, and keeps it with the hole. Of the charges that stayed at the defect, those given are up to three that HSE06 has lowest as the Fermi level crosses the gap of Si, with the one at its top, and the neutral one of a bare O vacancy. None under −4 was tried, and those over +4 only for some impurities and added protons. The defect's own images are removed by that model too, with static permittivities, and its cell is lined up with the clean stack at the far atoms. Each binding energy is calculated as a difference from the same line in a gas, and put on an absolute scale by the measured O 1s at 539.9 eV in H₂O (as given in Huang, J. Chem. Theory Comput., 20, 7990, 2024). A shift uses no measured value. The valence edge of Si is its bulk's, at the layer's middle in the clean stack, in each functional's own bands, and a crystal's includes spin–orbit coupling. Its distance from this cell's last filled level is our DFT code's, with r²SCAN's for PBEsol. A measurement from the Fermi level is higher by that level's height over the edge. Against measurements, this study's HSE06 values (r²SCAN's at metals) were off on average by 0.32 eV (28.4%) in 55 shifts of atoms at interfaces or defects (with the right sign in 50 of the 51 of 0.3 eV or more), 0.33 eV (12.1%) in 16 shifts between layers (with the right sign in 16 of the 16 of 0.3 eV or more) and 0.42 eV (42% of a typical shift of 1 eV) in 38 lines counted from another element's or from a metal's Fermi level. Our marks are 25% with nine right signs in ten for each of the first two groups, and 0.5 eV for the third. By those, the first misses. Without GeO₂'s values, whose miss led us to change Ge's PAW file, the first group was 0.29 eV (26.6%) off, and the first misses. 49 more measured values have no calculated one. A measured peak's assignment to a bonding is itself often inferred, and some were measured on another shell, as Ga's and Ge's 3d. Of the shifts in the first two groups, O's 12 were 0.50 eV (32.1%) off. As a test of the frozen core, HSE06's shifts between gas molecules were set against all-electron ΔSCF in PySCF: O 1s was, on average over 15 shifts, 0.02 eV (1%) off. Each value is one atom's, in one small model, and atoms of one bonding differ by a few tenths of an eV in a glass. The core is frozen but for the hole."}, {"for": ["25%: a dangling bond on Si, backed by two Si and one O (built at H111), 1.0 Å into the Si₀.₇₅Ge₀.₂₅ from interface 2: O154, 1.6 Å from the defect's centre, with bonds to two Si"], "about": "XPS binding energies by ΔSCF in VASP 6.6.1, with plane waves to 420 eV and PAW potentials, in the screened hybrid HSE06, the meta-GGA r²SCAN and the GGA PBEsol, each self-consistent. A binding energy is the total energy with one core electron taken from one atom, less the ground state's, with the atoms held. The valence electrons relax about the hole. The hole is spherical and has no spin, and the other core electrons are frozen, so there are no multiplets, spin–orbit splittings, satellites or widths. The structures were relaxed beforehand in our DFT code's HSE06. The runs have the one k-point (¼, ¼, ¼). The electron leaves the cell, and the hole's periodic images are removed by this study's own solution of Komsa and Pasquarello's model, with the layers' calculated optical permittivities. That leaves a lone hole at its nearest interface, with the thick layer on each side going on for ever, and with any layer of under 8.5 Å between them as it is. No layer has free carriers. The defect has the lowest form that a search found near its site, from starts that were built by rule or proposed by learned potentials. It's named as it was built, and its bonds show what it became. Only a few of the added and near atoms have a hole. Most near ones were picked for a bond to an added atom or for the largest change of their potential in our DFT code, so they aren't typical. Each charge has the spin that a search for lower electronic states found in our DFT code, and keeps it with the hole. Of the charges that stayed at the defect, those given are up to three that HSE06 has lowest as the Fermi level crosses the gap of Si₀.₇₅Ge₀.₂₅, with the one at its top, and the neutral one of a bare O vacancy. None under −4 was tried, and those over +4 only for some impurities and added protons. The defect's own images are removed by that model too, with static permittivities, and its cell is lined up with the clean stack at the far atoms. Each binding energy is calculated as a difference from the same line in a gas, and put on an absolute scale by the measured O 1s at 539.9 eV in H₂O (as given in Huang, J. Chem. Theory Comput., 20, 7990, 2024). A shift uses no measured value. The valence edge of Si₀.₇₅Ge₀.₂₅ is its bulk's, at the layer's middle in the clean stack, in each functional's own bands, and a crystal's includes spin–orbit coupling. Its distance from this cell's last filled level is our DFT code's, with r²SCAN's for PBEsol. A measurement from the Fermi level is higher by that level's height over the edge. Against measurements, this study's HSE06 values (r²SCAN's at metals) were off on average by 0.32 eV (28.4%) in 55 shifts of atoms at interfaces or defects (with the right sign in 50 of the 51 of 0.3 eV or more), 0.33 eV (12.1%) in 16 shifts between layers (with the right sign in 16 of the 16 of 0.3 eV or more) and 0.42 eV (42% of a typical shift of 1 eV) in 38 lines counted from another element's or from a metal's Fermi level. Our marks are 25% with nine right signs in ten for each of the first two groups, and 0.5 eV for the third. By those, the first misses. Without GeO₂'s values, whose miss led us to change Ge's PAW file, the first group was 0.29 eV (26.6%) off, and the first misses. 49 more measured values have no calculated one. A measured peak's assignment to a bonding is itself often inferred, and some were measured on another shell, as Ga's and Ge's 3d. Of the shifts in the first two groups, O's 12 were 0.50 eV (32.1%) off. As a test of the frozen core, HSE06's shifts between gas molecules were set against all-electron ΔSCF in PySCF: O 1s was, on average over 15 shifts, 0.02 eV (1%) off. Each value is one atom's, in one small model, and atoms of one bonding differ by a few tenths of an eV in a glass. The core is frozen but for the hole."}, {"for": ["50%: a dangling bond on Si, backed by one Ge, one O and one Si (built at H111), 1.0 Å into the Si₀.₅Ge₀.₅ from interface 2: O154, 1.6 Å from the defect's centre, with bonds to two Si"], "about": "XPS binding energies by ΔSCF in VASP 6.6.1, with plane waves to 420 eV and PAW potentials, in the screened hybrid HSE06, the meta-GGA r²SCAN and the GGA PBEsol, each self-consistent. A binding energy is the total energy with one core electron taken from one atom, less the ground state's, with the atoms held. The valence electrons relax about the hole. The hole is spherical and has no spin, and the other core electrons are frozen, so there are no multiplets, spin–orbit splittings, satellites or widths. The structures were relaxed beforehand in our DFT code's HSE06. The runs have the one k-point (¼, ¼, ¼). The electron leaves the cell, and the hole's periodic images are removed by this study's own solution of Komsa and Pasquarello's model, with the layers' calculated optical permittivities. That leaves a lone hole at its nearest interface, with the thick layer on each side going on for ever, and with any layer of under 8.5 Å between them as it is. No layer has free carriers. The defect has the lowest form that a search found near its site, from starts that were built by rule or proposed by learned potentials. It's named as it was built, and its bonds show what it became. Only a few of the added and near atoms have a hole. Most near ones were picked for a bond to an added atom or for the largest change of their potential in our DFT code, so they aren't typical. Each charge has the spin that a search for lower electronic states found in our DFT code, and keeps it with the hole. Of the charges that stayed at the defect, those given are up to three that HSE06 has lowest as the Fermi level crosses the gap of Si₀.₅Ge₀.₅, with the one at its top, and the neutral one of a bare O vacancy. None under −4 was tried, and those over +4 only for some impurities and added protons. The defect's own images are removed by that model too, with static permittivities, and its cell is lined up with the clean stack at the far atoms. Each binding energy is calculated as a difference from the same line in a gas, and put on an absolute scale by the measured O 1s at 539.9 eV in H₂O (as given in Huang, J. Chem. Theory Comput., 20, 7990, 2024). A shift uses no measured value. The valence edge of Si₀.₅Ge₀.₅ is its bulk's, at the layer's middle in the clean stack, in each functional's own bands, and a crystal's includes spin–orbit coupling. Its distance from this cell's last filled level is our DFT code's, with r²SCAN's for PBEsol. A measurement from the Fermi level is higher by that level's height over the edge. Against measurements, this study's HSE06 values (r²SCAN's at metals) were off on average by 0.32 eV (28.4%) in 55 shifts of atoms at interfaces or defects (with the right sign in 50 of the 51 of 0.3 eV or more), 0.33 eV (12.1%) in 16 shifts between layers (with the right sign in 16 of the 16 of 0.3 eV or more) and 0.42 eV (42% of a typical shift of 1 eV) in 38 lines counted from another element's or from a metal's Fermi level. Our marks are 25% with nine right signs in ten for each of the first two groups, and 0.5 eV for the third. By those, the first misses. Without GeO₂'s values, whose miss led us to change Ge's PAW file, the first group was 0.29 eV (26.6%) off, and the first misses. 49 more measured values have no calculated one. A measured peak's assignment to a bonding is itself often inferred, and some were measured on another shell, as Ga's and Ge's 3d. Of the shifts in the first two groups, O's 12 were 0.50 eV (32.1%) off. As a test of the frozen core, HSE06's shifts between gas molecules were set against all-electron ΔSCF in PySCF: O 1s was, on average over 15 shifts, 0.02 eV (1%) off. Each value is one atom's, in one small model, and atoms of one bonding differ by a few tenths of an eV in a glass. The core is frozen but for the hole."}], "members": [{"member": "0%: a dangling bond on Si, backed by two Si and one O (built at H111), 1.0 Å into the Si from interface 2: O154, 1.6 Å from the defect's centre, with bonds to two Si", "HSE06": 0.94}, {"member": "25%: a dangling bond on Si, backed by two Si and one O (built at H111), 1.0 Å into the Si₀.₇₅Ge₀.₂₅ from interface 2: O154, 1.6 Å from the defect's centre, with bonds to two Si", "HSE06": 0.89}, {"member": "50%: a dangling bond on Si, backed by one Ge, one O and one Si (built at H111), 1.0 Å into the Si₀.₅Ge₀.₅ from interface 2: O154, 1.6 Å from the defect's centre, with bonds to two Si", "HSE06": 0.85}]}]}